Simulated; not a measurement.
{"formula": "Bi2ZnB2O7", "space_group": "Pba2", "property": "the elastic constants, and the bulk, shear and Young's moduli", "method": {"name": "small strains, starting from the crystal as relaxed in vdW-DF-cx", "program": "VASP 6.6.1", "run_in": "vdW-DF-cx", "as_run": ["VASP strained the relaxed crystal, in vdW-DF-cx."], "in_general": "The cell is strained slightly along each independent direction, its atoms are relaxed, and the elastic constants are read from the stresses, in the ground state's own method and magnetic order. The moduli are Hill's means for a dense polycrystal at 0 K. They say how a perfect crystal gives at first, and nothing of when it yields or breaks. Our DFT code, VASP or ABINIT gives the forces and stresses, and our own scripts fit the constants to them. Outside our DFT code they also relax the atoms, and they correct VASP's stress for its cutoff."}, "notes": ["VASP strained the relaxed crystal, in vdW-DF-cx."], "values": {"bulk_modulus_in_GPa": 104, "shear_modulus_in_GPa": 46, "Young's_modulus_in_GPa": 120}, "structure": {"cell": {"a": 10.813, "b": 10.948, "c": 4.908}, "sites": [["Bi", "4c", 0.0128, 0.1847, 0], ["Bi", "4c", 0.1779, 0.5282, -0.0032], ["Zn", "4c", 0.2409, 0.2565, 0.5105], ["B", "4c", 0.0138, 0.6282, 0.4531], ["B", "4c", 0.1166, 0.9784, 0.5016], ["O", "2a", 0, 0, 0.6277], ["O", "2b", 0, 0.5, 0.3589], ["O", "4c", 0.0192, 0.6399, 0.7508], ["O", "4c", 0.0884, 0.2979, 0.3281], ["O", "4c", 0.129, 0.6747, 0.3096], ["O", "4c", 0.1346, 0.0178, 0.242], ["O", "4c", 0.1982, 0.9131, 0.6546], ["O", "4c", 0.1995, 0.1712, 0.8415]], "relaxed_in": "vdW-DF-cx", "starting_structure": "a measured one from the Crystallography Open Database"}, "notes_on_the_results": {"notes": ["Elastic constants in GPa (atoms relaxed under strains of about 1%, x along a and y in the plane of a and b): C₁₁ = 171, C₁₂ = 70.7, C₁₃ = 70.8, C₂₂ = 134, C₂₃ = 90.9, C₃₃ = 172, C₄₄ = 56.5, C₅₅ = 54.3, C₆₆ = 44.9.", "A polycrystal, by Hill's mean: bulk modulus 104 GPa, shear modulus 46.1 GPa, Young's modulus 120 GPa, Poisson's ratio 0.31."]}, "run_times": {"this_calculation": ["The learned potential PET-OMat, finite-difference Hessian to precondition DFT's relaxation, 7 runs (48 atoms): 16 to 38 s each on 4 vCPUs (AMD EPYC), summing to 4.0 min.", "VASP, vdW-DF-cx relaxation in a fixed cell for the elastic constants, 7 runs (48 atoms, 32 k-points): from 21 min (4 steps) to 65 min (2 steps) on 32 vCPUs, summing to 3.6 h.", "Together these used 116 vCPU-hours."]}}